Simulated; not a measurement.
{"formula": "Rb2Y2TeSe3", "space_group": "P3m1", "property": "relaxed structure and formation energy", "method": {"name": "r²SCAN+rVV10", "program": "dft"}, "notes": ["A learned potential took the relaxation's first steps, and DFT finished it. No distortion of lower symmetry was looked for, except any that an order of spins or orbitals brings, so the crystal may be unstable against one.", "The values with spin–orbit coupling rest on a further run, with no atom moved. All the others leave it out.", "The hull is built from a list of measured and predicted phases of these elements, in the same method. Most of those were relaxed by a learned potential and then loosely by DFT, which in a few left the potential's cell as it was.", "In our tests the cohesive energies of 22 transition metals missed by 0.4 eV per atom on average, and a compound carries its elements' errors in proportion.", "A label such as Rb1 counts that element's sites, in the structure's order.", "Our list of phases has no other structure of this formula, so none was compared.", "The gap in r²SCAN+rVV10 is typically 20 to 30% too narrow, by our tests.", "With spin–orbit coupling a gap in r²SCAN+rVV10 is usually too narrow, so it needn't be nearer the real one than the gap without."], "values": {"formation_energy_eV_per_atom": -1.934, "energy_above_hull_meV_per_atom": 13, "cohesive_energy_eV_per_atom": 4.55, "band_gap_eV": 1.58, "gap_is_direct": false, "least_direct_gap_eV": 2.43, "density_g_per_cm3": 4.67, "volume_Å3_per_atom": 31.69, "magnetic_order": "none", "formation_energy_with_spin_orbit_eV_per_atom": -1.931, "band_gap_with_spin_orbit_eV": 1.33, "least_direct_gap_with_spin_orbit_eV": 2.26, "dimensions_of_bonding": 3, "is_polar": true, "nearest_neighbours_Å": {"Y–Se": 2.89, "Y–Te": 3.06, "Rb–Se": 3.42}, "neighbours": {"Rb1": "6 Se at 3.42 Å [RbSe₆ trigonal prism]", "Rb2": "3 Se at 3.42 Å and 3 Te at 3.57 Å [RbSe₃Te₃ trigonal prism]", "Y1": "6 Se at 2.90 Å [YSe₆ octahedron, angles 85 to 95°]", "Y2": "3 Se at 2.89 Å and 3 Te at 3.06 Å [YSe₃Te₃ octahedron, angles 88 to 95°]", "Te": "3 Y at 3.06 Å and 3 Rb at 3.57 Å", "Se1, Se2 and Se3": "3 Y at 2.89 to 2.90 Å and 3 Rb at 3.42 Å"}, "lowest_mixture_of_other_formulas": [{"formula": "RbYSe2", "space_group": "R-3m", "share_of_atoms": 0.75, "formation_energy_eV_per_atom": -2.043, "structure_is_by_analogy": true}, {"formula": "RbYTe2", "space_group": "R-3m", "share_of_atoms": 0.25, "formation_energy_eV_per_atom": -1.66, "structure_is_by_analogy": true}], "energy_above_that_mixture_meV_per_atom": 13}, "structure": {"cell": {"a": 4.261, "c": 16.127}, "sites": [["Rb", "1a", 0, 0, 0], ["Rb", "1b", "1/3", "2/3", 0.4853], ["Y", "1c", "2/3", "1/3", 0.2426], ["Y", "1c", "2/3", "1/3", 0.7581], ["Te", "1a", 0, 0, 0.6454], ["Se", "1a", 0, 0, 0.3379], ["Se", "1b", "1/3", "2/3", 0.1472], ["Se", "1b", "1/3", "2/3", 0.8523]], "relaxed_in": "r²SCAN+rVV10", "before_relaxation": {"source": "a calculated one from the Open Quantum Materials Database", "space_group": "P3m1", "cell": {"a": 4.295, "c": 16.263}, "sites": [["Rb", "1a", 0, 0, 0], ["Rb", "1b", "1/3", "2/3", 0.4852], ["Y", "1c", "2/3", "1/3", 0.2432], ["Y", "1c", "2/3", "1/3", 0.7572], ["Te", "1a", 0, 0, 0.6448], ["Se", "1a", 0, 0, 0.3382], ["Se", "1b", "1/3", "2/3", 0.1477], ["Se", "1b", "1/3", "2/3", 0.8512]]}}, "notes_on_the_results": {"notes": ["Through its 6 Se, Y1 shares edges with 6 Y. Through its 3 Te and 3 Se, Y2 shares edges with 6 Y. That count leaves out Rb.", "The formation energy is relative to bcc Rb, hcp Y (ferromagnetic in r²SCAN+rVV10, unlike the real metal; the moments lower that metal by about 40 meV per Y atom), trigonal Te and trigonal Se.", "No moments survive from a start with parallel spins.", "The band gap is indirect, from Γ to M. The least direct gap lies at M."], "on_the_method": {"known_error": "On compounds with a large volume per atom in our tests, it missed measured formation enthalpies by 0.06 eV per atom and volumes by 1.7% on average. Its competing phases and elements may have used any of our builds. Put on one zero, their energies agreed within 0.13 meV per atom in nine of ten, but about one magnetic run in fifty ended in another state."}}, "run_times": {"relaxation_and_ground_state": ["The learned potential PET-MAD, first guess at the structure, which DFT may not use (8 atoms): 10 s on 4 vCPUs (Intel Xeon).", "r²SCAN+rVV10 single point, 3 runs (8 atoms): from 8 s (36 k-points) to 18 s (225 k-points) on 4 vCPUs (Intel Xeon), summing to 39 s.", "r²SCAN+rVV10 relaxation (8 atoms, 36 k-points, 5 steps): 16 s on 4 vCPUs (Intel Xeon).", "r²SCAN+rVV10 single point with band energies, 2 runs (8 atoms, 54 k-points): 21 s (bands at 27 k-points) and 23 s (bands at 50 k-points) on 4 vCPUs (Intel Xeon).", "r²SCAN+rVV10+SOC single point with band energies, 2 runs (8 atoms, 36 k-points): 4 s (bands at 10 k-points) and 18 s (with a search for the band edges over many further k-points) on 16 vCPUs.", "Together these used 13 vCPU-minutes."]}}